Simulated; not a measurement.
{"formula": "LiTbSe2", "space_group": "R-3m", "property": "self-trapping of a carrier as a small polaron", "of": {"carrier": "electron"}, "method": {"name": "r²SCAN supercell at one k-point, searched from several distortions in PBEsol, with the carrier's self-interaction avoided by taking its energy from an orbital of the distorted, neutral cell and its forces from a run with a twentieth of it", "program": "VASP 6.6.1, with our DFT code for the permittivities", "known_error": "In 34 cases in oxides and halides, of which only three were free holes, it agreed with measurement on whether a carrier traps itself."}, "notes": ["A starting distortion around a single atom was calculated for Tb, and for no other element. The 4f shell of Tb is frozen, so the electron can't go into it here. If it does in the real crystal, it is trapped more deeply.", "The remaining notes are on the crystal's structure and ground state.", "Tb is calculated as trivalent, with its 4f electrons held in the core, so their moment and levels are left out. Its PAW file is pslibrary's, regenerated with an added f projector that was set by agreement with VASP.", "The gap in r²SCAN is typically 20 to 30% too narrow, by our tests."], "caution": "The crystal's structure or ground state is in some doubt; see the notes after the results.", "values": {"trapping_energy_eV": 0.0}, "structure": {"cell": {"a": 4.074, "c": 19.484}, "sites": [["Li", "3a", 0, 0, 0], ["Tb", "3b", 0, 0, 0.5], ["Se", "6c", 0, 0, 0.2507]], "relaxed_in": "r²SCAN", "starting_structure": "a calculated one from the Materials Project"}, "ground_state": {"method": "r²SCAN", "program": "our DFT code", "energy_above_hull_meV_per_atom": 0, "magnetic_order_without_4f_moments": "none"}, "notes_on_the_results": {"notes": ["The supercell has 48 atoms, and its images lie 10.7 Å apart. In that cell, at one mean-value k-point, away from Γ, VASP relaxed two starting distortions with PBEsol, in which none bound the electron, and then the likeliest of them with r²SCAN. In r²SCAN, at that k-point, the undistorted cell's lowest empty orbital is 83% on Tb and 17% on Se, counting only what lies within spheres about the atoms, which would miss much of it if it is s-like.", "No self-trapped electron was found. From the likeliest starting structure it spread too far to count as localised in both functionals, even when the forces that it exerts on the atoms were artificially increased. So the trapping energy is given as 0. A large polaron, wider than the cell, isn't ruled out.", "The remaining notes are on the crystal's structure and ground state.", "Learned potentials relaxed some other structures of this formula and put them higher, and DFT didn't calculate them, so one may still be lower."]}, "run_times": {"this_property": ["Our DFT code, r²SCAN single point (4 atoms, 108 k-points): 7 s on 4 vCPUs (AMD EPYC).", "Our DFT code, r²SCAN DFPT Γ-point phonons, permittivity and Born charges with their ground state (4 atoms, 108 k-points, 864-point k-mesh for the field's response in a reduced basis, 1,176-point k-mesh for the sum of the electric susceptibility): 3.1 min on 4 vCPUs (Intel Xeon 6975P-C).", "Our DFT code, r²SCAN DFPT Γ-point phonons with their ground state (4 atoms, 392 k-points): 1.7 min on 4 vCPUs (Intel Xeon 6975P-C)."]}}